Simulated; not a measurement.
{"formula": "BaGa2O4", "space_group": "Ama2", "property": "second-order optical susceptibility", "method": {"name": "r²SCAN perturbation theory to third order, for the electrons at low frequency with the ions held", "program": "The DFT code, with our own scripts for the figures over directions", "known_error": "In our tests on 17 crystals with gaps over 1.5 eV in r²SCAN, a main entry was typically 15% from the one measured with infrared light and at worst 3 times it, in NaNO₂, and small entries were far rougher."}, "notes": ["The response has local fields but no excitons, and keeps r²SCAN's own gap, which is about 3.7 eV on its k-mesh, though a mesh can miss the band edges.", "d is half of χ⁽²⁾, in Voigt's notation with x, y and z along a, b and c. Symmetry, and Kleinman's at low frequency, gives the entries that aren't listed, and all change sign in the inverted crystal.", "A powder's d is Kurtz and Perry's root mean square over orientations, which ignores phase matching. The largest d is a size, without its sign.", "Miller's ratio is the powder's d over the cube of the mean linear susceptibility.", "The remaining notes are on the crystal's structure and ground state.", "The gap in r²SCAN is typically 20 to 30% too narrow, by our tests."], "structure": {"cell": {"a": 8.887, "b": 9.323, "c": 5.334}, "sites": [["Ba", "4b", 0.25, 0.0035, 0], ["Ga", "8c", 0.053, 0.3276, 0.0229], ["O", "4a", 0, 0, 0.6642], ["O", "4b", 0.25, 0.3007, 0.1188], ["O", "8c", 0.0398, 0.3248, 0.6795]], "relaxed_in": "r²SCAN", "starting_structure": "a calculated one from the Open Quantum Materials Database"}, "values": {"powder_d_pm_per_V": 1.39, "largest_d_with_pump_and_harmonic_polarised_alike_pm_per_V": 2.27, "light_polarised_for_that_d": "along c", "d_pm_per_V": {"d33": -2.27, "d32": 1.75, "d31": 0.76}, "refractive_indices_for_light_polarised": {"along a": 1.783, "along b": 1.809, "along c": 1.796}, "miller_ratio_pm_per_V": 0.126}, "ground_state": {"method": "r²SCAN", "program": "dft", "energy_above_hull_meV_per_atom": 11, "magnetic_order": "none"}, "notes_on_the_results": {"notes": ["The remaining notes are on the crystal's structure and ground state.", "The crystal lies 11 meV per atom above another structure of this formula, one built by analogy with a form of BaFe₂O₄, in space group Cmc2_1."]}, "run_times": {"this_property": ["r²SCAN DFPT Raman tensors and χ⁽²⁾ with their ground state (14 atoms, 18 k-points, 75-point k-mesh for the density and further k-points of its own for the field's response): 55 s on 16 vCPUs (AMD EPYC)."]}}